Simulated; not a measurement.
{"formula": "UPt2Si2", "space_group": "C2/m", "property": "magnetic ground state among collinear orders", "method": {"name": "r²SCAN", "program": "dft", "known_error": "On compounds of Ce, Yb and the actinides in our tests, it told rightly whether a magnet has a net moment or is an antiferromagnet in 29 of 41, and gave moments to 30 of 43 that have no magnetic order. Its competing phases and elements may have used any of our builds. Put on one zero, their energies agreed within 0.13 meV per atom in nine of ten, but about one magnetic run in fifty ended in another state."}, "notes": ["The moments are spins alone, and a site's is that within a sphere whose radius is about 0.4 of its atom's shortest bond.", "The values with spin–orbit coupling rest on a further run, with no atom moved and the spins started along c. All the others leave it out. A small change in an actinide's spin doesn't show that the coupling matters little.", "A partly filled 5f shell has several states in r²SCAN, and a calculation can end in one that is up to 0.1 eV per atom above the lowest, with another gap and another ranking of the magnetic orders. In our tests, r²SCAN's volumes for metals with moments on uranium ran from 4% too small to 7% too large. An order of the 5f electrons can distort a crystal far more here than it really does: in our tests it strained a cubic one by 3.5%.", "The moments on uranium are the spins alone, without the orbital moment, which opposes the spin and is usually as large or larger. The real moments on uranium, and their order, may be quite different, and in many such metals they vanish.", "DFT can miss strong correlation in the 5f bands of uranium, so the real states at the Fermi level may be quite different.", "r²SCAN can give a metal moments that are too large, or that the real one lacks, and can choose the wrong order."], "caution": "Some of these results are doubtful; see the notes after them.", "values": {"magnetic_order": "antiferromagnetic", "kind_of_order_is_decided_in_this_method": true, "net_moment_μB_per_formula_unit": 0.0, "site_moments_μB": {"U": [2.36, -2.36]}, "with_spin_orbit": {"sizes_of_spin_moments_μB": {"U": 2.17}}, "without_it_on_the_same_k_points": {"sizes_of_spin_moments_μB": {"U": 2.36}}, "list_of_orders_from_another_structure_or_filling": [{"order": "the ground state's order (spins opposed in 3/4 of the U–U pairs at 4.20 Å and half at 5.79 Å)", "energy_meV_per_magnetic_atom": -193}, {"order": "spins opposed in half of the U–U pairs at 4.20 Å and half at 5.79 Å", "energy_meV_per_magnetic_atom": -71}, {"order": "spins opposed in all of the U–U pairs at 4.20 Å and half at 5.79 Å", "energy_meV_per_magnetic_atom": -32}, {"order": "parallel spins", "energy_meV_per_magnetic_atom": 0}]}, "structure": {"cell": {"a": 6.275, "b": 5.598, "c": 5.839, "beta": 121.79}, "sites": [["U", "2a", 0, 0, 0], ["Pt", "4h", 0, 0.2501, 0.5], ["Si", "4i", 0.3802, 0, 0.7632]], "relaxed_in": "r²SCAN", "starting_structure": "a calculated one from the Materials Project"}, "ground_state": {"method": "r²SCAN", "program": "dft", "energy_above_hull_meV_per_atom": 98}, "notes_on_the_results": {"notes": ["By their coarse meshes of k-points, the list's energies can be several meV off.", "The runs in the list of orders had another structure, spin state or filling of the orbitals than the ground state, so their energies don't measure the coupling of its spins.", "The crystal's structure is within 0.1 Å of space group Fmmm.", "The crystal's relaxation began in space group I4/mmm with 5 atoms in the primitive cell, and didn't keep that symmetry.", "The crystal lies 98 meV per atom above another structure of this formula, one built by analogy with a form of LaPt₂Ge₂, in space group P2_1/c.", "Another structure of this formula, a measured one (COD 1539520) in space group P4/nmm, lies 95 meV per atom below the crystal.", "Spins are opposed in 3/4 of the U–U pairs at 4.20 Å and in half at 5.60 Å.", "This is the lowest state found from 11 collinear starts. The list's distances and energies, per U, are from rougher runs with fewer k-points, on one structure from earlier in the search, far from the final one. With the two compared states relaxed and with the full k-points, this state lies 17.5 meV per U below parallel spins. The list leaves out further states, from +12.7 up.", "Parallel spins gain 148 meV per U by a distortion that changes the crystal's symmetry, to which an opposed order led, and the comparison allows for that. Much of that gain may come from another filling of the f orbitals, and not from the atoms' moves.", "Spin–orbit coupling takes the ground state's density of states at the Fermi level from 0.49 to 0.61 per eV per atom."]}}